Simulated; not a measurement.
{"material": "amorphous La₂Si₂O₇ on InAlAs₂", "family": "amorphous insulators on silicon, germanium and other cubic channels", "design": {"channel": "InAlAs2", "host": "Si", "guest": "La", "share": 0.5, "nitrogen": 0}, "what": "one cell of amorphous La₂Si₂O₇", "formula": "La18O63Si18", "method": "Quenched from the melt with the learned potential PET-MAD, which also gave the vibrations, and relaxed with its cell in r²SCAN (our DFT code). The gap with vibrations is from one snapshot, so its difference from the gap at rest is noisy. A gap is at Γ. It passes over one filled level for every 20 anions, and up to as many empty ones that are spread over fewer than ten atoms. The optical permittivity is from r²SCAN in VASP.", "check_against_measurements": {"summary": "This method failed its check, against internal photoemission from one group on 12 channels and photoemission from seven groups on silicon. Between channels, a change in the insulator's conduction edge over the channel's valence edge was 0.68 eV off (root mean square), where 0.5 was allowed and predicting no change gives 0.70. A change of insulator was 0.69 eV off for electrons, against 0.64, and 0.87 for holes, against 0.92. Without silica, both were about twice as far off as predicting no change. Against internal photoemission, the conduction edges of insulators other than silica lay 0.5 eV too low on silicon, on average, and 0.5 eV too high on germanium. Barriers for holes were 0.7 eV too high on average, and Al₂O₃'s and HfO₂'s on silicon 0.9 to 2.3 eV too high. Nine of the alloy channels weren't compared, SiGe among them. The channel's gap, which the barrier for electrons subtracts, is unchecked, as are the density, the permittivity and the bonds.", "properties": {}}, "caveats": ["By our own rule, a cell is partly crystallised if its cations' strongest Bragg peak is over half a perfect crystal's. Glassy ones have 0.15 to 0.4 of it, and some lie between.", "The hybrid's gaps of these glasses can miss those of real films by about 2 eV either way. Silica's is 9.9 eV against a measured 8.9 (Afanas'ev and Stesmans, 2000)."], "quench_ps": 13.8, "partly_crystallised": false, "density_g_cm3": 4.399, "optical_permittivity_zz": 3.083, "gap_ev": {"r2scan": 4.722, "hse06": 5.649, "dielectric_dependent_pbe0": 7.061, "dielectric_dependent_pbe0_with_vibrations": 6.791}, "cations": {"La": {"anions_around": 7.167, "median_bond_angstrom": 2.536}, "Si": {"anions_around": 4.0, "median_bond_angstrom": 1.632}}, "largest_force_left_ev_angstrom": 0.045, "structure_from_learned_potential": {"lattice_angstrom": [[11.488, 0.0, 0.0], [0.0, 11.488, 0.0], [0.0, 0.0, 11.488]], "sites_fractional": [["O", 0.4799, 0.7669, 0.2128], ["La", 0.3561, 0.9084, 0.817], ["La", 0.1912, 0.856, 0.0872], ["O", 0.9456, 0.1934, 0.5561], ["O", 0.4798, 0.5971, 0.5184], ["O", 0.6299, 0.2691, 0.0454], ["O", 0.3233, 0.3133, 0.8175], ["La", 0.8094, 0.7376, 0.7175], ["O", 0.6881, 0.5102, 0.4131], ["O", 0.6138, 0.3631, 0.7605], ["Si", 0.7966, 0.9553, 0.4197], ["O", 0.1534, 0.9281, 0.8888], ["O", 0.0688, 0.602, 0.2824], ["O", 0.2677, 0.4992, 0.3099], ["O", 0.6549, 0.7474, 0.5703], ["La", 0.0627, 0.8671, 0.5261], ["O", 0.7975, 0.7628, 0.9471], ["O", 0.3039, 0.4997, 0.9633], ["Si", 0.7174, 0.8892, 0.936], ["O", 0.4699, 0.1628, 0.1779], ["O", 0.3192, 0.0014, 0.1554], ["La", 0.1054, 0.4162, 0.4086], ["O", 0.3376, 0.1533, 0.9881], ["O", 0.0178, 0.0439, 0.0766], ["Si", 0.8275, 0.6753, 0.0575], ["O", 0.7026, 0.0519, 0.4658], ["O", 0.8567, 0.5817, 0.5664], ["O", 0.4011, 0.967, 0.621], ["Si", 0.6056, 0.2074, 0.1656], ["Si", 0.0738, 0.1743, 0.4925], ["La", 0.2869, 0.6387, 0.6114], ["Si", 0.5503, 0.6676, 0.6203], ["O", 0.7329, 0.8738, 0.3206], ["O", 0.1715, 0.269, 0.538], ["O", 0.5639, 0.1484, 0.6793], ["O", 0.1286, 0.2323, 0.9241], ["O", 0.351, 0.8081, 0.9788], ["La", 0.4481, 0.6406, 0.0607], ["O", 0.8582, 0.6449, 0.3488], ["O", 0.9258, 0.7412, 0.1458], ["O", 0.6284, 0.5887, 0.7152], ["Si", 0.9729, 0.5309, 0.6383], ["La", 0.3521, 0.1704, 0.5944], ["O", 0.8835, 0.2096, 0.7792], ["Si", 0.9687, 0.7028, 0.2793], ["Si", 0.1852, 0.5529, 0.2066], ["La", 0.8102, 0.2293, 0.3621], ["O", 0.0448, 0.2195, 0.3608], ["Si", 0.8793, 0.2703, 0.6569], ["Si", 0.3736, 0.9209, 0.4846], ["O", 0.7152, 0.6529, 0.1362], ["La", 0.9903, 0.068, 0.8701], ["O", 0.1206, 0.4515, 0.1321], ["O", 0.0216, 0.8184, 0.3329], ["Si", 0.8228, 0.534, 0.434], ["Si", 0.3359, 0.1402, 0.1309], ["O", 0.9023, 0.4227, 0.4094], ["O", 0.9516, 0.3933, 0.6572], ["O", 0.194, 0.7833, 0.7224], ["O", 0.0822, 0.7258, 0.9293], ["Si", 0.6097, 0.2777, 0.647], ["La", 0.4879, 0.4249, 0.3657], ["O", 0.2693, 0.8246, 0.4895], ["Si", 0.2593, 0.2016, 0.8799], ["O", 0.2696, 0.1051, 0.7769], ["La", 0.0578, 0.24, 0.1378], ["O", 0.4514, 0.741, 0.6913], ["Si", 0.3173, 0.4543, 0.8333], ["La", 0.7151, 0.436, 0.1047], ["O", 0.5952, 0.5197, 0.9362], ["La", 0.62, 0.6977, 0.3331], ["La", 0.6113, 0.9581, 0.614], ["La", 0.5144, 0.9553, 0.2382], ["O", 0.8924, 0.0321, 0.3491], ["O", 0.3598, 0.047, 0.4223], ["O", 0.8198, 0.9865, 0.9426], ["O", 0.2371, 0.6592, 0.1346], ["La", 0.0797, 0.5281, 0.9351], ["O", 0.9831, 0.8608, 0.7505], ["O", 0.9646, 0.5999, 0.7584], ["Si", 0.5715, 0.4899, 0.8035], ["O", 0.2093, 0.5076, 0.7595], ["O", 0.6672, 0.8763, 0.8042], ["O", 0.6385, 0.9009, 0.049], ["O", 0.6257, 0.302, 0.2722], ["La", 0.8435, 0.9708, 0.154], ["O", 0.0839, 0.5623, 0.5564], ["O", 0.1215, 0.0486, 0.5266], ["O", 0.7473, 0.2831, 0.5993], ["O", 0.535, 0.5248, 0.2124], ["O", 0.8475, 0.8854, 0.5335], ["O", 0.6836, 0.0962, 0.2041], ["O", 0.2495, 0.2265, 0.194], ["Si", 0.097, 0.8143, 0.8216], ["O", 0.4331, 0.5032, 0.7664], ["O", 0.5162, 0.3183, 0.548], ["O", 0.8682, 0.2936, 0.1823], ["O", 0.498, 0.8696, 0.439], ["O", 0.8816, 0.5541, 0.013]]}, "structure_after_r2scan": {"lattice_angstrom": [[11.19, 0.061, -0.355], [0.061, 12.096, -0.134], [-0.355, -0.134, 11.208]], "sites_fractional": [["O", 0.4483, 0.7953, 0.2028], ["La", 0.3741, 0.9004, 0.8161], ["La", 0.2519, 0.8397, 0.105], ["O", 0.9626, 0.2106, 0.5544], ["O", 0.4733, 0.6043, 0.5169], ["O", 0.6352, 0.2701, 0.0383], ["O", 0.3002, 0.3107, 0.7959], ["La", 0.8194, 0.727, 0.7329], ["O", 0.6719, 0.5275, 0.4126], ["O", 0.6278, 0.3604, 0.7493], ["Si", 0.7887, 0.9587, 0.4236], ["O", 0.1675, 0.9294, 0.8941], ["O", 0.0631, 0.6154, 0.2761], ["O", 0.2627, 0.5212, 0.3476], ["O", 0.6532, 0.7474, 0.5971], ["La", 0.0598, 0.896, 0.5295], ["O", 0.7581, 0.7539, 0.9443], ["O", 0.3145, 0.4808, 0.9603], ["Si", 0.6967, 0.8863, 0.9441], ["O", 0.4847, 0.1673, 0.186], ["O", 0.3451, 0.0118, 0.1185], ["La", 0.0891, 0.4121, 0.389], ["O", 0.3594, 0.1884, 0.9846], ["O", 0.9964, 0.0659, 0.0764], ["Si", 0.803, 0.6732, 0.0576], ["O", 0.683, 0.0486, 0.451], ["O", 0.8505, 0.5753, 0.5751], ["O", 0.409, 0.9608, 0.6189], ["Si", 0.6165, 0.2163, 0.1623], ["Si", 0.0865, 0.184, 0.4854], ["La", 0.2735, 0.6386, 0.5998], ["Si", 0.5462, 0.6661, 0.6305], ["O", 0.7299, 0.8753, 0.3193], ["O", 0.1883, 0.2772, 0.5187], ["O", 0.5752, 0.149, 0.6728], ["O", 0.1313, 0.2068, 0.9147], ["O", 0.3611, 0.7769, 0.9609], ["La", 0.458, 0.6219, 0.0456], ["O", 0.8509, 0.6424, 0.3535], ["O", 0.8972, 0.7451, 0.1521], ["O", 0.6263, 0.58, 0.719], ["Si", 0.9732, 0.5199, 0.645], ["La", 0.3567, 0.1581, 0.5859], ["O", 0.8857, 0.1987, 0.7737], ["Si", 0.9552, 0.7053, 0.2852], ["Si", 0.1883, 0.5587, 0.2244], ["La", 0.8175, 0.2264, 0.3606], ["O", 0.0404, 0.2134, 0.3491], ["Si", 0.8861, 0.2707, 0.6589], ["Si", 0.3761, 0.9116, 0.4802], ["O", 0.6893, 0.6406, 0.1294], ["La", 0.9859, 0.0549, 0.8717], ["O", 0.1305, 0.4485, 0.1582], ["O", 0.0055, 0.8153, 0.3485], ["Si", 0.8122, 0.5377, 0.4356], ["Si", 0.3507, 0.1462, 0.12], ["O", 0.8838, 0.4256, 0.4084], ["O", 0.9444, 0.3934, 0.6787], ["O", 0.1915, 0.7852, 0.7172], ["O", 0.0895, 0.7382, 0.9348], ["Si", 0.6152, 0.2714, 0.6375], ["La", 0.4847, 0.4335, 0.3725], ["O", 0.2632, 0.8283, 0.4815], ["Si", 0.2656, 0.1993, 0.8687], ["O", 0.2915, 0.1003, 0.7737], ["La", 0.0651, 0.2436, 0.1229], ["O", 0.441, 0.727, 0.7012], ["Si", 0.312, 0.4439, 0.8218], ["La", 0.7332, 0.4277, 0.1005], ["O", 0.5978, 0.5016, 0.9334], ["La", 0.596, 0.7055, 0.3323], ["La", 0.6249, 0.9613, 0.6232], ["La", 0.5292, 0.972, 0.2549], ["O", 0.8982, 0.0258, 0.3712], ["O", 0.3658, 0.0261, 0.4066], ["O", 0.8161, 0.9581, 0.9311], ["O", 0.2392, 0.6398, 0.1302], ["La", 0.0978, 0.5535, 0.9489], ["O", 0.9826, 0.8602, 0.7524], ["O", 0.9742, 0.5971, 0.7639], ["Si", 0.5736, 0.4773, 0.7942], ["O", 0.203, 0.5152, 0.7601], ["O", 0.6069, 0.8914, 0.8263], ["O", 0.649, 0.9101, 0.0733], ["O", 0.6371, 0.3155, 0.2664], ["La", 0.8531, 0.9667, 0.1597], ["O", 0.0763, 0.5378, 0.5525], ["O", 0.1398, 0.0671, 0.5276], ["O", 0.7518, 0.276, 0.5856], ["O", 0.4973, 0.5511, 0.2288], ["O", 0.8328, 0.9002, 0.5495], ["O", 0.7068, 0.1147, 0.2037], ["O", 0.2566, 0.2118, 0.1954], ["Si", 0.107, 0.8206, 0.826], ["O", 0.4298, 0.4821, 0.7534], ["O", 0.5113, 0.308, 0.538], ["O", 0.8832, 0.3141, 0.1805], ["O", 0.5042, 0.859, 0.4441], ["O", 0.8762, 0.5667, 0.0119]]}, "run_times": ["r²SCAN and HSE06 on the channel's crystal in our DFT code (8 atoms): 322 s on 16 vCPUs (Intel Xeon).", "melt, quench and vibrations of the glass with PET-MAD, 6 runs (99 atoms): 2,179 to 2,580 s each on 4 vCPUs (AMD EPYC).", "r²SCAN relaxation of the glass in our DFT code, 6 runs (99 atoms): 121 to 336 s each on 16 vCPUs (AMD EPYC, Intel Xeon).", "levels of the glass in our DFT code, once with HSE06 and twice with dielectric-dependent PBE0, 6 runs (99 atoms): 197 to 767 s each on 16 vCPUs (AMD EPYC, Intel Xeon).", "melt and quench of the insulator on the channel with PET-MAD, 10 runs (243 atoms): 858 to 1,588 s each on 16 vCPUs (AMD EPYC, Intel Xeon).", "r²SCAN relaxation of the stack in our DFT code, 10 runs (243 atoms): 388 to 1,106 s each on 16 vCPUs (AMD EPYC, Intel Xeon)."]}